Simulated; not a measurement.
{"material": "amorphous Hf₅₇Al₄₃ oxynitride with 22% N", "nominal_atomic_percent": {"Al": 16.49, "Hf": 21.85, "N": 13.56, "O": 48.09}, "how_its_cells_were_made": "The learned potential PET-MAD-S 1.6 cooled 6 melts of about 100 atoms (starting temperature 4000 to 4500 K) at 88 to 99 K/ps, with its pressure corrected to DFT's, to 45% of their starting temperature, and then to 300 K in a few ps. VASP, in r²SCAN+rVV10 without spin, then relaxed each glass's atoms and volume at 0 K. Springs kept the hot anions from pairing. So fast a quench leaves more disorder than a real glass has, and the composition may really crystallise or unmix.", "cell": "Number 5 of 6. One cell's values scatter about the glass's.", "atoms_in_the_cell": {"Al": 16, "Hf": 22, "N": 14, "O": 47}, "structure": {"method": "A learned potential's quench, last relaxed in r²SCAN+rVV10 by our DFT code.", "cubic_cell_side_angstrom": 10.572, "positions_angstrom": {"Al": [[1.44, 9.44, 8.59], [6.28, 6.84, 6.56], [1.4, 2.18, 10.36], [3.5, 8.63, 6.69], [7.39, 6.54, 9.46], [3.82, 4.26, 6.4], [8.83, 7.14, 1.15], [8.13, 0.28, 2.67], [5.94, 10.04, 6.17], [10.32, 1.12, 7.89], [9.95, 9.65, 5.06], [3.28, 1.36, 7.76], [6.33, 4.36, 5.64], [3.49, 8.32, 9.89], [2.54, 6.2, 9.03], [10.33, 6.48, 9.73]], "Hf": [[5.14, 4.17, 9.02], [6.67, 1.44, 8.38], [8.75, 9.02, 7.75], [3.64, 6.97, 4.18], [4.98, 5.91, 1.31], [8.16, 5.27, 3.46], [3.78, 0.31, 0.37], [5.34, 1.56, 4.22], [1.75, 7.56, 1.59], [6.5, 2.85, 1.21], [0.01, 9.89, 0.48], [1.02, 3.92, 7.7], [8.91, 3.48, 9.51], [9.49, 6.29, 6.76], [0.91, 5.12, 4.45], [3.09, 3.41, 2.3], [1.58, 1.87, 5.26], [2.46, 9.99, 3.53], [10.39, 2.77, 2.22], [6.85, 9.75, 0.12], [6.88, 8.39, 3.76], [8.75, 1.93, 5.55]], "N": [[7.69, 7.01, 7.76], [2.61, 2.81, 6.74], [8.23, 7.13, 2.81], [2.7, 7.96, 8.21], [0.23, 2.54, 9.08], [10.26, 10.06, 8.96], [5.55, 5.01, 7.14], [10.49, 7.62, 0.59], [3.21, 6.72, 0.17], [1.51, 3.22, 3.69], [10.5, 2.56, 6.3], [6.87, 3.21, 9.62], [2.18, 9.55, 10.38], [7.18, 10.07, 8.66]], "O": [[7.64, 7.88, 0.04], [8.71, 2.92, 0.98], [4.83, 2.5, 2.51], [9.77, 8.19, 5.97], [10.17, 7.5, 8.35], [5.79, 1.03, 0.14], [9.36, 0.09, 6.47], [9.44, 1.65, 3.59], [1.78, 0.31, 7.52], [8.58, 9.78, 3.98], [3.01, 5.35, 5.21], [0.86, 5.53, 6.49], [8.7, 10.49, 1.0], [9.55, 5.53, 4.93], [2.71, 8.63, 5.1], [2.98, 0.81, 2.02], [5.51, 10.1, 4.44], [9.97, 4.67, 2.7], [9.45, 4.67, 7.99], [4.95, 3.37, 5.15], [7.69, 3.52, 4.97], [1.61, 3.46, 0.97], [0.84, 10.56, 4.68], [7.0, 8.65, 5.96], [0.92, 9.34, 2.32], [3.18, 4.76, 8.23], [8.55, 2.01, 7.96], [4.39, 10.19, 7.11], [3.59, 5.29, 2.64], [3.37, 1.04, 4.54], [5.38, 7.1, 3.04], [4.56, 3.96, 0.51], [5.84, 5.94, 9.95], [1.53, 6.65, 3.39], [6.66, 1.15, 6.17], [6.87, 5.99, 5.03], [0.5, 1.22, 0.98], [4.9, 9.15, 10.46], [4.71, 7.49, 5.99], [6.65, 4.7, 2.06], [1.02, 5.39, 9.35], [3.31, 8.43, 2.58], [2.93, 1.59, 9.66], [4.83, 2.25, 8.11], [6.99, 1.6, 2.88], [8.79, 5.68, 10.35], [6.73, 9.61, 2.19]]}}, "density": {"method": "The volume that VASP's r²SCAN+rVV10 gave after the learned potential's quench.", "known_error": "It was 4% from the measured density (root mean square) in 45 oxide glasses and dense films.", "g_per_cm3": 7.46}, "thermal_conductivity": {"method": "Calculated by the harmonic theory of Allen and Feldman, in r²SCAN+rVV10 without spin, by our plane-wave PAW DFT code. That relaxed the cell's atoms again at its volume, to 0.003 eV/Å, and found its force constants by perturbation theory, at 500 eV and Γ. They were interpolated to 4×4×4 wavevectors, with the long-ranged forces of the Born charges. A mode's diffusivity sums its couplings to the others by the heat flux, and we gave that sum's delta function a Gaussian's standard deviation of 1.3 meV, which is four spacings of the lower half of the modes. The modes have Bose–Einstein statistics, and the structure is frozen at every temperature. Anharmonicity, the long free paths of sound waves, any electrons' heat and a film's interfaces are left out.", "known_error": "It usually reads low, and it failed its check on films. For about 55 bulk oxide glasses at room temperature, it gave a median 0.8 of the measured value, and 0.65 to 1.1 for eight in ten. About a quarter of those were measured as diffusivities, which we multiplied by our own heat capacities. For 19 oxide and nitride films the median was 0.8 too, but that range was 0.5 to 1.6, and it predicted the changes between one laboratory's films no better than assuming none. In–Zn and In–Ga–Zn oxides read 0.45 to 0.75, and no oxide of Hf or Zr could be checked. Other temperatures are nearly unchecked, and the cold values can be much lower still, as Si₃N₄'s was at 100 K.", "at_300_k_w_per_m_k": 0.825, "along_x_y_and_z_at_300_k_w_per_m_k": [0.869, 0.806, 0.801], "by_temperature_w_per_m_k": {"100 K": 0.369, "150 K": 0.53, "200 K": 0.658, "250 K": 0.754, "300 K": 0.825, "400 K": 0.917, "500 K": 0.97, "600 K": 1.0}}, "dielectric_response": {"method": "Perturbation theory in r²SCAN+rVV10 by our DFT code, on a shifted 2×2×2 mesh, with the ions' part from the harmonic modes at Γ. One soft mode can dominate that part in a cell.", "known_error": "These weren't themselves checked against measurements. In 356 oxide cells both constants were a median 2% above those of a method in VASP, whose static constant erred by about 25% against measured oxides. That one was 1.6 to 1.8 times too high for five of nine films with much La or Zr, and only 0.4 to 0.6 of the four highest measured constants, those of Nb₂O₅, SrTa₂O₆, LaLuO₃ and a bismuth borate.", "electronic_dielectric_constant": 4.37, "static_dielectric_constant": 18.4, "mean_born_charges_e": {"Al": 2.83, "Hf": 4.86, "N": -2.82, "O": -2.4}}, "run_times": ["r²SCAN+rVV10 relaxation, perturbation theory with a field and Allen–Feldman sums in our DFT code (99 atoms): 601 s on 16 vCPUs (AMD EPYC)."]}